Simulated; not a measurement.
{"formula": "DyPt2Ge2", "space_group": "P4/nmm", "property": "phonon spectrum", "method": {"name": "harmonic phonons by finite displacements in r²SCAN", "program": "Our DFT code for the forces and phonopy 4.13 for the interpolation, with our own scripts for the force constants and sums", "known_error": "In our tests of r²SCAN, 11 of 136 crystals with a measured structure had an imaginary mode, and in 7 crystals whose lowest mode was at 20i to 73i cm⁻¹, VASP's lay within 9 cm⁻¹ of it."}, "notes": ["The force constants are from frozen waves at 7 distinct wavevectors, on a superlattice that is at least 12 Å across.", "The electrons are smeared by 0.15 eV, which weakens any anomaly that comes from the Fermi surface.", "The zone's boundary is listed only where a wave doubles the cell.", "In a metal an imaginary mode can depend on the functional: in our test on a compound without moments, one of about 70i cm⁻¹ in r²SCAN was a real 75 in PBEsol.", "The k-points can move a metal's low modes far: in our tests a denser mesh raised one by half in one metal, and made a large imaginary one real in another.", "The dispersion's lines are in the reciprocal axes of the conventional cell, and run from Γ up to the wave that doubles the primitive cell. A point with * is interpolated, which is least sure for the lowest branches, and can make a real mode imaginary.", "A negative frequency is an imaginary one.", "Wavevectors q are in the reciprocal axes of the conventional cell.", "Our tests of these vibrations against measurement had no crystal with a partly filled 4f shell in the core.", "The values leave out spin–orbit coupling.", "The remaining notes are on the crystal's structure and ground state.", "Dy is calculated as trivalent, with its 4f electrons held in the core, so their moment and levels are left out. Its PAW file is pslibrary's, regenerated with an added f projector that was set by agreement with VASP.", "The ground state's values with spin–orbit coupling are our DFT code's without it, plus the changes that VASP finds in r²SCAN, since our DFT code can't add it with our PAW files that hold 4f electrons in the core."], "caution": "Some of these results are doubtful; see the notes after them.", "values": {"has_imaginary_modes": true, "most_imaginary_frequency_cm-1": -40, "most_imaginary_at": "q = (1/4, 1/4, 1/4)", "highest_frequency_cm-1": 263, "optical_frequencies_at_gamma_cm-1": [36, 36, 49, 49, 62, 64, 64, 74, 74, 76, 84, 84, 87, 112, 113, 163, 185, 185, 197, 197, 205, 205, 208, 242, 242, 256, 262], "frequencies_at_zone_boundary_cm-1": {"R": [-14, -14, 34, 34, 50, 50, 65, 65, 73, 73, 79, 79, 79, 79, 95, 95, 115, 115, 179, 179, 188, 188, 193, 193, 221, 221, 228, 228, 257, 257], "X": [-12, -12, 41, 41, 50, 50, 66, 66, 69, 69, 76, 76, 78, 78, 93, 93, 118, 118, 178, 178, 188, 188, 193, 193, 221, 221, 227, 227, 257, 257], "Z": [23, 23, 31, 31, 46, 46, 51, 63, 66, 66, 66, 77, 79, 79, 81, 81, 94, 126, 156, 186, 186, 197, 197, 206, 206, 210, 242, 242, 254, 263], "M": [43, 43, 44, 44, 64, 64, 71, 71, 76, 76, 77, 77, 83, 83, 124, 124, 127, 127, 171, 171, 172, 172, 182, 182, 206, 206, 238, 238, 259, 259], "A": [48, 48, 50, 50, 59, 59, 71, 71, 71, 71, 75, 75, 84, 84, 127, 127, 127, 127, 172, 172, 172, 172, 184, 184, 206, 206, 240, 240, 258, 258]}, "dispersion_cm-1": {"(ζ, 0, 0)": {"ζ = 0": [0, 0, 0, 36, 36, 49, 49, 62, 64, 64, 74, 74, 76, 84, 84, 87, 112, 113, 163, 185, 185, 197, 197, 205, 205, 208, 242, 242, 256, 262], "ζ = 1/4*": [16, 24, 24, 44, 44, 51, 58, 62, 72, 73, 76, 76, 80, 80, 82, 90, 109, 119, 170, 177, 186, 193, 194, 206, 210, 215, 236, 236, 256, 260], "ζ = 1/2": [-12, -12, 41, 41, 50, 50, 66, 66, 69, 69, 76, 76, 78, 78, 93, 93, 118, 118, 178, 178, 188, 188, 193, 193, 221, 221, 227, 227, 257, 257]}, "(ζ, ζ, 0)": {"ζ = 0": [0, 0, 0, 36, 36, 49, 49, 62, 64, 64, 74, 74, 76, 84, 84, 87, 112, 113, 163, 185, 185, 197, 197, 205, 205, 208, 242, 242, 256, 262], "ζ = 1/4*": [-40, 32, 34, 39, 55, 63, 71, 73, 74, 75, 78, 79, 82, 87, 90, 93, 110, 124, 167, 178, 181, 190, 191, 204, 207, 216, 229, 238, 257, 259], "ζ = 1/2": [43, 43, 44, 44, 64, 64, 71, 71, 76, 76, 77, 77, 83, 83, 124, 124, 127, 127, 171, 171, 172, 172, 182, 182, 206, 206, 238, 238, 259, 259]}, "(0, 0, ζ)": {"ζ = 0": [0, 0, 0, 36, 36, 49, 49, 62, 64, 64, 74, 74, 76, 84, 84, 87, 112, 113, 163, 185, 185, 197, 197, 205, 205, 208, 242, 242, 256, 262], "ζ = 1/4*": [14, 14, 30, 35, 35, 47, 47, 62, 65, 65, 71, 76, 76, 83, 83, 88, 96, 123, 160, 185, 185, 197, 197, 205, 205, 209, 242, 242, 255, 263], "ζ = 1/2": [23, 23, 31, 31, 46, 46, 51, 63, 66, 66, 66, 77, 79, 79, 81, 81, 94, 126, 156, 186, 186, 197, 197, 206, 206, 210, 242, 242, 254, 263]}}, "density_of_states": {"bin_width_cm-1": 20, "percent_of_modes": [2, 6, 10, 22, 11, 5, 3, 0, 6, 12, 8, 7, 6, 1], "percent_imaginary": 2.0}, "mean_frequency_cm-1": null, "zero_point_energy_meV_per_atom": null, "vibrational_entropy_J_per_K_mol_atoms": null, "isochoric_heat_capacity_J_per_K_mol_atoms": null}, "structure": {"origin_choice": 2, "cell": {"a": 4.274, "c": 10.042}, "sites": [["Dy", "2c", 0.25, 0.25, 0.2485], ["Pt", "2a", 0.75, 0.25, 0], ["Pt", "2c", 0.25, 0.25, 0.6267], ["Ge", "2b", 0.75, 0.25, 0.5], ["Ge", "2c", 0.25, 0.25, 0.8669]], "relaxed_in": "r²SCAN", "starting_structure": "a calculated one from the Open Quantum Materials Database"}, "ground_state": {"method": "r²SCAN", "program": "our DFT code", "energy_above_hull_meV_per_atom": 16, "magnetic_order_without_4f_moments": "none"}, "notes_on_the_results": {"notes": ["The imaginary modes weren't calculated again with more k-points, although too few can make one where the bands are steep.", "There are imaginary modes at 3 of the 7 wavevectors that were calculated. The lowest calculated mode is 40i cm⁻¹ at q = (1/4, 1/4, 1/4). It has 86% of its kinetic energy on Pt and 13% on Ge, and moves the atoms mostly perpendicular to c. Pt moves furthest. So the crystal, as calculated, would distort at 0 K, unless zero-point motion prevents it. Heat can make such a structure stable, which harmonic phonons can't show.", "The sums over the modes don't count as values, since they need every mode to be real. With every imaginary mode, which is 2.0% of all, taken as a real one of the same size, the sums over the zone give a mean frequency of 126 cm⁻¹, a zero-point energy of 23.4 meV per atom, and at 298 K an entropy of 43.3 and a heat capacity of 24.0 J/(K·mol of atoms). The lowest gap in the spectrum runs from 130 to 156 cm⁻¹.", "The remaining notes are on the crystal's structure and ground state.", "The crystal lies 16 meV per atom above another structure of this formula, one built by analogy with a form of LaPt₂Ge₂, in space group P2_1/c."]}, "run_times": {"this_property": ["Our DFT code, r²SCAN single point (10 atoms, 512 k-points): 30 s on 4 vCPUs (Intel Xeon).", "Our DFT code, r²SCAN single point, 40 runs: from 43 s (10 atoms, 512 k-points) to 8.2 min (40 atoms, 128 k-points) on 16 vCPUs (Intel Xeon), summing to 1.8 h.", "phonopy, phonon spectrum and thermal properties from given force constants (10 atoms): 1 s on 4 vCPUs (Intel Xeon).", "phonopy, phonon density of states from given force constants (10 atoms): 2 s on 4 vCPUs (Intel Xeon).", "phonopy, phonon dispersion from given force constants (10 atoms): 1 s on 4 vCPUs (Intel Xeon).", "Together these used 29 vCPU-hours."]}}